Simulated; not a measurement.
{"formula": "TiNbSbO6", "space_group": "P-1", "property": "spin–orbit splittings at the band edges", "method": {"name": "r²SCAN with spin–orbit coupling", "program": "dft", "known_error": "In our tests on 11 semiconductors with no atom heavier than tellurium, r²SCAN's split-off energies were typically 5% under the measured ones (in Carrier and Wei, arXiv:cond-mat/0403409), while its gaps are usually too narrow, and its spin splittings have had only one test against measurement (Sakano et al., arXiv:1205.3005)."}, "notes": ["The bands, and so the gap, were made self-consistent with spin–orbit coupling, with no atom moved.", "The crystal has an inversion, which with time reversal keeps every level twofold, so no band's spins are split.", "Coordinates of k are in the reciprocal axes of the conventional cell.", "The remaining notes are on the crystal's structure and ground state.", "The gap in r²SCAN is typically 20 to 30% too narrow, by our tests."], "structure": {"cell": {"a": 4.847, "b": 5.523, "c": 8.641, "alpha": 91.48, "beta": 106.28, "gamma": 90.81}, "sites": [["Ti", "2i", 0.0691, 0.3227, 0.152], ["Nb", "2i", 0.4107, 0.1816, 0.848], ["Sb", "2i", 0.3011, 0.7439, 0.5014], ["O", "2i", 0.0952, 0.9237, 0.7768], ["O", "2i", 0.1754, 0.4317, 0.7751], ["O", "2i", 0.2211, 0.6531, 0.0603], ["O", "2i", 0.3397, 0.1536, 0.0622], ["O", "2i", 0.3501, 0.4164, 0.3616], ["O", "2i", 0.4852, 0.0853, 0.6358]], "relaxed_in": "r²SCAN", "starting_structure": "a calculated one from the Materials Project"}, "values": {"r²SCAN_gap_without_the_coupling_eV": 2.59, "r²SCAN_gap_with_the_coupling_eV": 2.59, "valence_top_at": "zone-boundary point k = (0, 0, 0.5)", "conduction_bottom_at": "zone-boundary point k = (0, 0, 0.5)", "valence_spin_splitting_meV": 0, "valence_spin_splitting_coefficient_α_eV_Å": 0, "conduction_spin_splitting_meV": 0, "conduction_spin_splitting_coefficient_α_eV_Å": 0}, "ground_state": {"method": "r²SCAN", "program": "dft", "energy_above_hull_meV_per_atom": 7, "magnetic_order": "none"}, "notes_on_the_results": {"notes": ["Without the coupling, neither edge is a threefold level that lies clear of the other bands, so no split-off energy is given."]}, "run_times": {"this_property": ["r²SCAN+SOC single point with band energies (18 atoms, 48 k-points, with a search for the band edges over many further k-points): 18 s on 16 vCPUs (AMD EPYC)."]}}